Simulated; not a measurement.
{"formula": "FePd3", "space_group": "Imm2", "property": "orbital make-up of the electronic states", "method": {"name": "r²SCAN, with Löwdin's projections of the states", "program": "our DFT code", "known_error": "In our tests on 61 crystals, our DFT code and VASP agreed within 0.05 eV on a centre and 1 point on a share nine times in ten, but another choice of orbitals often changes a share by 10 to 60% of itself, and typically moves a centre by 0.1 eV, or by 0.3 for an early metal's d and 0.7 for a metal's p."}, "notes": ["Our DFT code projects the states on free atoms' orbitals, made orthogonal by Löwdin's method, and our own script averages over energy, so counts and shares are approximate.", "A shell's centre is the mean energy of the middle 80% of its filled states, over all its element's atoms, and its marks are the means around their 10% and 90% points. Its count includes its share of the bonds, so a formally empty shell has one too.", "Energies are from the Fermi level, and states are counted down to −12 eV. A shell may have gaps between its marks, so its centre is a mean and needn't be a level. Weight in a distant band can pull a mark far out, and the centre too.", "Densities of states are of both spins, and are converged to about 5%, except beside narrow peaks and in dips. Those at the Fermi level are averaged over about 0.1 eV, so beside a steep edge they take in its tail.", "The rest of the states lies in shells that aren't named, such as most elements' outer s, or in no orbital, as between the atoms. Most metals' empty p shells aren't projected on, so their neighbours' counts and shares take in part of that weight.", "The remaining notes are on the crystal's structure and ground state.", "r²SCAN puts the magnetic metals Cr, Fe and Co too low in energy beside many of their compounds, so one that has been made can seem unstable, most of all where that element is among its competing phases.", "r²SCAN can give a metal moments that are too large, or that the real one lacks, and can choose the wrong order."], "caution": "The crystal's structure or ground state is in some doubt; see the notes after the results.", "values": {"filled_shells": {"Fe 3d": {"electrons_per_atom": 6.4, "centre_eV": -3.91, "lower_mark_eV": -5.5, "upper_mark_eV": -1.2}, "Pd 4d": {"electrons_per_atom": 9.3, "centre_eV": -2.92, "lower_mark_eV": -5.0, "upper_mark_eV": -0.9}}, "states_at_the_fermi_level_per_eV_per_atom": 0.51, "mean_states_per_eV_per_atom_in_ranges_from_the_fermi_level": {"−1.5 to 0 eV": 1.16, "−0.3 to 0 eV": 0.61, "0 to 0.3 eV": 0.71, "0 to 1.5 eV": 0.84}, "shares_at_the_fermi_level_percent": {"Pd 4d": 48, "Fe 3d": 30, "the rest": 22}, "states_at_the_fermi_level_per_eV_per_atom_of_its_element": {"Fe 3d": 0.61, "Pd 4d": 0.33}}, "structure": {"cell": {"a": 2.819, "b": 8.86, "c": 4.639}, "sites": [["Fe", "2a", 0, 0, 0], ["Pd", "2b", 0, 0.5, 0.024], ["Pd", "4d", 0, 0.2651, 0.6254]], "relaxed_in": "r²SCAN", "starting_structure": "a calculated one from the Alexandria database"}, "ground_state": {"method": "r²SCAN", "program": "our DFT code", "energy_above_hull_meV_per_atom": 57, "magnetic_order": "ferromagnetic"}, "notes_on_the_results": {"notes": ["Within 1.5 eV of the Fermi level the density of states, per eV and atom and averaged over about 0.1 eV, is highest (1.64) at −0.80 eV. Within 1.5 eV of the Fermi level it is lowest (0.46) at the upper end of that range.", "The remaining notes are on the crystal's structure and ground state.", "Another structure of this formula, one from the Materials Project in space group Pm-3m, lies 55 meV per atom below the crystal."]}, "run_times": {"this_property": ["Our DFT code, r²SCAN single point with density of states (4 atoms, 13×13×13 k-mesh, 24×24×24 k-mesh for the density of states, spin-polarised): 99 s on 16 vCPUs (AMD EPYC)."]}}